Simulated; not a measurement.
{"material": "amorphous Ge₃₈Sb₈Te₅₄", "family": "selector and phase-change alloys", "design": {"base": "Te", "second": "Ge", "second_percent": 38, "third": "Sb", "third_percent": 8, "fourth": null, "fourth_percent": 0}, "nominal_atomic_percent": {"Ge": 38.0, "Sb": 8.0, "Te": 54.0}, "method": "A learned potential (a NEP) cooled 6 melts of about 100 atoms (starting temperature 1200 K) at 0.7 to 6.3 K/ps, under 0.3 GPa, and another, PET-MAD, annealed them. r²SCAN+rVV10 then relaxed each glass's atoms and volume at 0 K. The melts were cooled under a load, which was chosen to bring six trial glasses near their measured densities. So fast a quench leaves more disorder than a real glass has, and the composition may really crystallise or unmix. The cells were relaxed in r²SCAN+rVV10 at one k-point, without spin, first by VASP and then more tightly by our DFT code, which moved a cell's atoms by up to 1.36 Å. The density, the neighbours, the spectrum and HSE06's levels are our DFT code's, of the cells as it left them. The moduli, the formation energy and any dielectric constant are VASP's, of the cells as VASP had left them. A cell counts as relaxed if no force is over 0.15 eV/Å. A learned potential proposes how the ions follow a strain or a field, and directions in which it slides are pinned. That can leave one cell's modulus a fifth too high. The moduli are Voigt's averages, an upper bound. Neighbours are counted within 0.4 Å of the sum of their covalent radii but not across four-membered rings, and their means are over the atoms. The mean bond length averages each kind of bond's median. The formation energy is from the elements' crystals and molecules, whose runs had their own cutoff and k-meshes, with no correction. The electrons' responses are plain r²SCAN's. The spectrum is our DFT code's, of independent electrons on a 2×2×2 mesh, with the empty bands raised by HSE06's shift. Tauc's line is fitted where α is 100,000 to 400,000 per cm. The index is at 1550 nm, from that spectrum alone. The index leaves out the defects' absorption, below the Tauc gap or under 0.25 eV in r²SCAN. A nearly gapless cell's index can be a fifth from the others'. In plain r²SCAN the mean gap of the cells is 0.42 eV at Γ, but 0.24 eV on the spectrum's mesh, so a gap at Γ can overstate a cell's band gap.", "check_against_measurements": {"summary": "Against measurements on chalcogenide films and glasses, this method's mean error, and its root-mean-square error in a change, were: density 3% low and 4% (32 cases, and 1 with no value); Young's modulus 14% low and 20% (32 cases); index 7% high and 11% (18 cases); dielectric constant κ 4% high and 24% (8 cases, and 2 with no value); Tauc gap 22% low and 29% (27 cases). Over amorphous materials of all sorts, they were 1% high and 2% for 50 bond lengths, and 1% high and 13% for 53 coordination numbers. Between like materials the Tauc gap did no better than predicting no change. There were too few cases to judge dielectric constant κ. No formation energy or thermal conductivity was compared. The check didn't have our DFT code's relaxation, spectra and levels, so the errors with those are untested.", "properties": {"density": {"bar": "met", "least_change_taken_as_resolved": "10%"}, "Young's modulus": {"bar": "missed, with an error in a change of 20%, against a bar of 13% and 44% for predicting no change", "least_change_taken_as_resolved": "22%"}, "refractive index": {"bar": "missed, with an error in a change of 11%, against a bar of 3.5% and 22% for predicting no change", "least_change_taken_as_resolved": "13%"}, "mean bond length": {"bar": "missed, with an error in a change of 2.7% among films, against a bar of 2% and 22% for predicting no change", "least_change_taken_as_resolved": "4%"}, "mean coordination number": {"bar": "missed, with an error in a change of 13% (15% among films), against a bar of 10% and 69% for predicting no change", "least_change_taken_as_resolved": "17%"}}, "failed": {"Tauc gap, between like materials": "an error in a change of 29%, against a bar of 9% and 24% for predicting no change"}}, "caution": "Some of these results are doubtful; see the notes after them.", "density_g_per_cm3": {"mean": 5.552, "standard_error": 0.038, "cells": 5}, "youngs_modulus_gpa": null, "refractive_index": {"mean": 4.826, "standard_error": 0.082, "cells": 5}, "tauc_gap_ev": {"mean": 0.444, "standard_error": 0.044, "cells": 5}, "mean_coordination": {"mean": 2.844, "standard_error": 0.033, "cells": 5}, "mean_bond_length_angstrom": {"mean": 2.74, "standard_error": 0.009, "cells": 5}, "formation_energy_ev_per_atom": {"mean": 0.059, "standard_error": 0.002, "cells": 5}, "reuss_lower_bound_on_youngs_modulus_gpa": null, "neighbours": {"Ge": {"Ge": {"number": 0.516, "median_distance_angstrom": 2.55}, "Sb": {"number": 0.068, "median_distance_angstrom": 2.718}, "Te": {"number": 2.789, "median_distance_angstrom": 2.726}}, "Sb": {"Ge": {"number": 0.325, "median_distance_angstrom": 2.718}, "Sb": {"number": 0.1, "median_distance_angstrom": 2.956}, "Te": {"number": 2.775, "median_distance_angstrom": 2.883}}, "Te": {"Ge": {"number": 1.963, "median_distance_angstrom": 2.726}, "Sb": {"number": 0.411, "median_distance_angstrom": 2.883}, "Te": {"number": 0.044, "median_distance_angstrom": 2.815}}}, "spectrum": {"note": "Near and below the gap it includes the defect states that so fast a quench leaves. There one cell's transition can dominate, and so coarse a mesh can exaggerate it. Points that those lowest transitions dominate are left out.", "photon_energy_ev": [0.9, 1.4, 1.9, 2.4, 2.9, 3.4], "epsilon_2": [7.91, 13.386, 15.712, 17.847, 17.991, 17.066]}, "each_cells_hse06_gap_between_levels_at_gamma_ev": [0.734, 0.387, 0.754, 0.41, 0.763], "hse06_shift_of_the_spectrum_ev": 0.255, "each_cells_refractive_index": [4.762, 5.026, 5.028, 4.709, 4.642], "notes_on_the_results": {"why_null": "Values of youngs_modulus_gpa and reuss_lower_bound_on_youngs_modulus_gpa that aren't known to be sound are left out.", "remarks": ["4 of the 6 melts showed Bragg peaks at first, and ended amorphous only when cooled again, faster.", "1 of the 6 melts ended with crystallites or stacked layers, and is left out.", "Cell 1 gave no response to a field. As VASP had left it, its gap in r²SCAN is under 0.25 eV, which is too narrow for a finite field.", "Cell 2 gave no response to a field. As VASP had left it, its gap in r²SCAN is under 0.25 eV, which is too narrow for a finite field.", "Cell 3 gave no response to a field. As VASP had left it, its gap in r²SCAN is under 0.25 eV on the spectrum's finer mesh, which is too narrow for a finite field, and its response is left out.", "Cell 4 gave no response to a field. As VASP had left it, its gap in r²SCAN is under 0.25 eV, which is too narrow for a finite field.", "HSE06's highest filled and lowest empty levels at Γ may be a defect's.", "HSE06's shift is how much further apart it puts the six levels on each side of the gap, on average, than r²SCAN does.", "Tauc's line is fitted to the cells' mean r²SCAN spectrum of independent electrons, raised by HSE06's shift, where α is 100,000 to 400,000 cm⁻¹.", "The cells that have a spectrum have a mean density of 5.552 g/cm³.", "These cells' mean spectrum absorbs at the index's wavelength (α is about 60,000 cm⁻¹), so that figure is the real part."]}, "run_times": ["melt and quench on a learned NEP in LAMMPS, and an anneal on PET-MAD-S 1.6, 6 runs (100 atoms): 906 to 1,133 s each on 4 vCPUs (AMD EPYC).", "r²SCAN+rVV10 relaxation in our DFT code, 5 runs (100 atoms): 73 to 218 s each on 8 vCPUs (AMD EPYC).", "r²SCAN optical spectrum and HSE06 levels in our DFT code, 5 runs (100 atoms): 115 to 226 s each on 16 vCPUs (AMD EPYC)."]}